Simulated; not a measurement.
{"formula": "MgZn3Se4", "space_group": "I-42m", "property": "point defect", "of": {"defect": "Al on Zn's site", "site": ["Zn", "2b", 0, 0, 0.5]}, "method": {"name": "r²SCAN supercell at one k-point, searched from several starting structures in PBEsol, corrected for its size, and set against HSE06's band edges", "program": "VASP 6.6.1, with our DFT code for the band edges and the permittivity, and pydefect 0.10.1 for the correction", "known_error": "Twenty donors' levels were 0.15 eV from measured ones on average, but the seven deeper than 0.1 eV were 0.4 off and the worst 1.4; formation energies were 0.5 eV off for Schottky and Frenkel pairs, nearly all in halides, and a like calculation of neutral oxygen vacancies was 0.8 eV off."}, "notes": ["The remaining notes are on the crystal's structure and ground state.", "The gap in r²SCAN is typically 20 to 30% too narrow, by our tests."], "caution": "Some of these results are doubtful; see the notes after them.", "structure": {"cell": {"a": 5.739, "c": 11.464}, "sites": [["Mg", "2a", 0, 0, 0], ["Zn", "2b", 0, 0, 0.5], ["Zn", "4d", 0, 0.5, 0.25], ["Se", "8i", 0.2422, 0.2422, 0.3718]], "relaxed_in": "r²SCAN", "starting_structure": "a calculated one from the Alexandria database"}, "values": {"host_band_gap_eV": 2.68, "stable_charges": [1, 0], "transition_levels": [{"charges": "+1/0", "above_valence_band_eV": 2.65, "below_conduction_band_eV": 0.03, "kind": "shallow donor"}], "formation_energy_with_fermi_level_at_valence_band_top_eV": {"+1": -1.75, "0": 0.9}, "formation_energy_with_fermi_level_in_mid_gap_eV": -0.41, "growth_for_these_energies": {"favours_the_defect": "most", "chemical_potentials_from_elements_at_0_K_eV": {"Al": -0.07, "Zn": 0.0}, "in_equilibrium_with": ["the phases into which the crystal would decompose, in its place", "elemental Zn", "solid MgSe from the Materials Project", "solid ZnAl₂Se₄ from the Materials Project"]}}, "ground_state": {"method": "r²SCAN", "program": "our DFT code", "energy_above_hull_meV_per_atom": 11, "magnetic_order": "none"}, "notes_on_the_results": {"notes": ["Charges from +1 to −1 were calculated, in a supercell of 48 atoms whose images lie 10.7 Å apart. There, at one mean-value k-point, away from Γ, VASP relaxed ten defect structures with PBEsol, and then, with r²SCAN, the best at each charge that the defect held. A relaxation stops, often at its first step in the second functional, once it is predicted to gain under 4 meV more in the first or 8 meV in the second, and that gain is counted. One that runs out of steps may have up to 50 meV left. The size correction (after Kumagai and Oba) uses a static permittivity of 8.7. Of two sites it is on the one that is lowest at a charge of +1, by 0.04 eV in PBEsol. Its other charges were started only there, and on another site its levels may differ.", "Aligned by the mean electrostatic potential, HSE06's valence-band top lies 0.34 eV below r²SCAN's, and its conduction-band bottom 0.16 eV above r²SCAN's, whose gap is 2.18 eV with the supercell's settings. Unless it is said below, a deep level stays put while those edges move, so its depth changes by that edge's shift.", "The level (+1/0) is shallow: no deeper state of its electron was found by a search that began in PBEsol, and a hydrogen-like model with a calculated band mass of 0.16 free-electron masses binds it by roughly 0.029 eV.", "At a charge of +1, it has 4 Se at 2.40 Å, where Zn had 4 Se at 2.45 Å.", "These energies put the crystal 11 meV per atom above its competing phases of other formulas, which is within the functional's error, so it is taken as level with them, which narrows the chemical potentials' range or fixes them.", "With the Fermi level at the valence-band top, the formation energy is 4.51 eV at a charge of −1. By these runs that charge is never stable, and in a larger cell the defect may not keep it.", "With the Fermi level less than 1.75 eV above the valence-band top its energy is below zero, so it would form until it had pushed the Fermi level back.", "Only the nearest neighbours are listed, so longer bonds may be left out. HSE06 often makes so wide a gap too narrow, by a few tenths of an eV or, in the widest, by over 2 eV, so levels may lie further from one edge or both than is given, and one just inside the true gap may be missed. The edges' error also passes into the formation energies of charged states, and of those with a shallow or localised carrier."]}, "run_times": {"this_property": ["Our DFT code, r²SCAN single point (8 atoms, 75 k-points): 8 s on 4 vCPUs (Intel Xeon 6975P-C).", "Our DFT code, HSE06 single point with band energies (8 atoms, 75 k-points, bands at 1 k-point): 45 s on 16 vCPUs (Intel Xeon).", "Our DFT code, r²SCAN single point with band energies (8 atoms, 5×5×5 k-mesh, bands at 4 k-points): 6 s on 4 vCPUs (Intel Xeon 6975P-C).", "Our DFT code, r²SCAN DFPT Γ-point phonons, permittivity and Born charges with their ground state (8 atoms, 75 k-points, further k-points of its own for the field's response): 2.3 min on 4 vCPUs (Intel Xeon Platinum 8488C).", "pydefect, finite-size charge corrections, 9 runs: 2 s each on 4 vCPUs, summing to 18 s.", "Its runs, timed or not, include those on the perfect crystal, and any on an element, but not those behind its hull of competing phases."]}}